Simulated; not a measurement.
{"step": "SiBr2CH3* → CH3* + SiBr2*", "face": "ZrSi₂(021)", "about": "Part of a network of reactions for the thermal atomic layer deposition of ZrSi2 on itself. The slab was cut from the crystal at rev-vdW-DF2's lattice (a = 3.698, b = 14.789, c = 3.674 Å), and is 8.9 Å thick, with its lowest 56% of atoms held and Si outermost. In rev-vdW-DF2 it had the lowest surface energy, by only 2.8%, of 36 endings of 9 low-index faces that aren't polar, each in its smallest cell, at chemical potentials midway between those of the film's equilibria with its two neighbouring solids. In rev-vdW-DF2's tests of this slab with Cl, CO and an adatom, a finer k-mesh than the energies' moved an energy of adsorption by up to 0.02 eV (1.3%), a wider cell (where the site was the same) by 0.03 eV (2.3%), and more held layers by 0.10 eV (7.1%), where the percentages are of those energies' mean size. By rev-vdW-DF2's static energies this ending would take up more Si even at the film's Si-poor limit, so a lone fragment here binds to a face that would probably be partly covered.", "method": "Plane-wave PAW DFT in our DFT code. rev-vdW-DF2 made the structures and vibrations, from starts that learned potentials proposed, and r²SCAN+rVV10, optB88-vdW and RPBE are single points on those structures. optB88-vdW is close kin to rev-vdW-DF2, so their agreement shows little, and RPBE has no dispersion, so it binds large fragments too weakly. A star marks what is adsorbed. Each fragment is alone in its cell on a clean face, where a film that grows is crowded and rough. Energies are electronic, with no zero-point energy unless they say so. The slab is Zr18Si36, with its lowest 30 atoms held, in a cell of 0.92 nm² by 25 Å, with a dipole correction. Its k-mesh is 2×2 shifted for structures and 3×3 for energies, which are extrapolated from a Gaussian smearing of 0.2 eV. Each energy had a search for lower electronic states. rev-vdW-DF2's also tested for a magnet, and the other methods have spin only where it found one. Wavenumbers are with the slab held still, so by the reduced mass the stretch of a bond to one of its atoms is too low, by up to about half where that atom is much the lighter. Reactants and products are each at their lowest found, and apart, from runs that aren't among those timed here. Atoms count as bonded within 1.22 times the sum of their covalent radii plus 0.1 Å, and hollows of different stacking aren't told apart.", "search": "The learned potential PET-MAD began 18 scans and 40 guesses with the bonds half made, and refined the lowest, which it also tried at 24 other places. Another learned potential climbed from 32 copies of the lowest tops. DFT tried 4 of the lowest paths, and a lower one may exist. Moves between sites and conformers are taken to be faster than the step. One calculator jumped between all these structures, which is the likely cause of any warning on its trajectory's energy.", "known_errors": ["Against 15 barriers of small molecules on Ru, Rh, Ir and NiAl, derived from measurements (three are those of functionals that match molecular beams, one of them RPBE), the mean absolute error was 0.41 eV (46% of the mean size) in rev-vdW-DF2, 0.50 (55%) in r²SCAN+rVV10, 0.35 (39%) in optB88-vdW and 0.16 (18%) in RPBE. On average rev-vdW-DF2 put the 7 from the gas 0.56 eV (77%) too low, the 5 splittings on the surface 0.29 eV (31%) too low and the 3 recombinations 0.28 eV (22%) too high. In rev-vdW-DF2, 29 differences between them of over 0.2 eV (0.87 on average) were 58% off, and 86% had the right sign. So rev-vdW-DF2 missed our pass mark (0.2 eV and 25%, with differences under 50% off and 85% right in sign). RPBE met it. Trends between faces are barely tested. No measured case had a halogen, a precursor or a large ligand, or was on Mo or a silicide.", "A random 162 steps were searched again on PET-MAD alone, about three times as hard and from another seed. In rev-vdW-DF2 its top was over 0.1 eV lower (about 14% of a typical barrier) in 24, and that much higher in 11. Only 10 of the lower ones were converged saddles that lead to the products, and those were at most 0.5 eV lower.", "As a test of the program alone, VASP made r²SCAN+rVV10 single points on the same structures for 1099 steps of smaller fragments without spin. Its barriers differed from our DFT code's by a mean 0.004 eV (0.6% of their mean size), and by at most 0.03."], "outcome": "The top is a saddle that was converged on DFT's forces, with a negative curvature along its mode. DFT relaxations from its two sides gave the structures before and after it. Those could stop at 0.05 eV/Å, so either may be a shelf and no true minimum.", "top_above_the_reactants_eV": {"rev-vdW-DF2": 1.45, "r²SCAN+rVV10": 1.63, "optB88-vdW": 1.59, "RPBE": 1.7, "range": "0.25 eV, 16% of their mean size (0.18 eV without RPBE)"}, "reaction_energy_eV": {"rev-vdW-DF2": -0.29, "r²SCAN+rVV10": -0.35, "optB88-vdW": -0.19, "RPBE": -0.28, "range": "0.16 eV, 58% of their mean size (0.16 eV without RPBE)", "signs": "agree"}, "rates": {"about": "By transition-state theory, at kT/h over the highest in free energy of the top and the two sides, with no tunnelling, diffusion or count of equivalent paths. Where two fragments meet, a constant is per site, and is to be multiplied by both coverages. The adsorbate's atoms vibrate harmonically on a rigid slab, with imaginary modes and those under 50 cm⁻¹ raised to that, which understates the entropy of what is loosely bound.", "°C": [200, 300, 400], "forward": {"rev-vdW-DF2_zero_point_change_to_the_top_eV": -0.07, "rev-vdW-DF2_prefactor_over_the_top_at_300_°C_per_s": "2.0e+12", "log10_rate_constant_per_s": {"rev-vdW-DF2": [-2.4, 0.2, 2.0], "r²SCAN+rVV10": [-4.4, -1.4, 0.6], "optB88-vdW": [-4.0, -1.1, 0.9], "RPBE": [-5.1, -2.0, 0.2], "range": [2.7, 2.2, 1.8], "range_without_RPBE": [2.0, 1.6, 1.4]}}, "backward": {"rev-vdW-DF2_zero_point_change_to_the_top_eV": -0.04, "rev-vdW-DF2_prefactor_over_the_top_at_300_°C_per_s": "2.6e+12", "log10_rate_constant_per_s": {"rev-vdW-DF2": [-5.7, -2.5, -0.2], "r²SCAN+rVV10": [-8.4, -4.7, -2.1], "optB88-vdW": [-6.1, -2.9, -0.6], "RPBE": [-8.2, -4.6, -2.0], "range": [2.7, 2.2, 1.9], "range_without_RPBE": [2.7, 2.2, 1.9]}}}, "in_rev-vdW-DF2": {"apart": {"SiBr2CH3*": "Si to 1 Si; Br to 1 Zr", "SiBr2*": "Si to 2 Si and 1 Zr", "CH3*": "C to 1 Si and 1 Zr; H to 1 Zr"}, "along_the_path": {"before": {"eV_against_the_top_on_the_structures_mesh": -1.36, "parting_C1–Si5_Å": 1.86, "bonded": "Si to 1 Si; Br to 1 Zr"}, "top": {"eV_against_the_top_on_the_structures_mesh": 0.0, "parting_C1–Si5_Å": 2.13, "bonded": "C to 1 Si; Si to 1 Si and 1 Zr; Br to 1 Zr"}, "after": {"eV_against_the_top_on_the_structures_mesh": -1.26, "parting_C1–Si5_Å": 3.32, "bonded": "C to 1 Si and 1 Zr; H to 1 Zr; Si to 2 Si and 1 Zr; Br to 1 Zr"}}, "at_the_top": {"bonds_to_the_slab_Å": {"C1–Si(s)": [2.32], "Si5–Si(s)": [2.47], "Si5–Zr(s)": [2.75], "Br6–Zr(s)": [3.01]}, "own_bonds_Å": {"C1–H2": 1.11, "C1–H3": 1.11, "C1–H4": 1.11, "C1–Si5": 2.13, "Si5–Br6": 2.44, "Si5–Br7": 2.29}, "bader_charge_e": -0.64, "bader_charges_e": {"C1": -0.72, "H2": 0.1, "H3": 0.03, "H4": 0.02, "Si5": 1.13, "Br6": -0.58, "Br7": -0.62}, "work_function_eV": {"clean": 4.95, "with_it": 4.9}, "d_band_centre_of_the_bonded_atoms_when_clean_eV": 1.29, "largest_move_of_a_slab_atom_Å": 0.5, "wavenumbers_cm-1": "179i 29 46 65 83 98 133 181 223 250 260 371 405 577 704 1156 1374 1383 2795 2881 2919", "structure_Å": "C1 0.00 0.00 1.21; H2 0.10 0.00 2.31; H3 0.23 1.07 0.98; H4 -1.06 -0.27 1.01; Si5 1.33 -1.66 1.17; Br6 3.09 -0.07 1.76; Br7 0.82 -2.54 3.22; Si(s) 0.92 -0.38 -0.89; Zr(s) 1.55 -3.00 -1.21; Zr(s) 3.63 0.06 -1.21"}}, "run_times": ["a search for a fragment's poses with the learned potential PET-MAD (61 atoms): 260 s on 16 vCPUs (AMD EPYC).", "a search for a step's saddles with the learned potential PET-MAD (61 atoms): 908 s on 16 vCPUs (Intel Xeon).", "rev-vdW-DF2 search for a saddle and its ends in our DFT code, with the learned potential PET-MAD choosing the steps, 2 runs (61 atoms): 419 to 689 s each on 16 vCPUs (AMD EPYC, Intel Xeon).", "rev-vdW-DF2 relaxation of a slab in our DFT code (54 atoms): 18 s on 16 vCPUs (AMD EPYC).", "rev-vdW-DF2 single point on a slab in our DFT code, with a search for lower electronic states, 3 runs (54 to 61 atoms): 11 to 144 s each on 16 vCPUs (AMD EPYC).", "r²SCAN+rVV10 single point on a slab in our DFT code, with a search for lower electronic states, 2 runs (54 to 61 atoms): 105 to 169 s each on 16 vCPUs (Intel Xeon).", "optB88-vdW single point on a slab in our DFT code, with a search for lower electronic states, 2 runs (54 to 61 atoms): 35 to 50 s each on 16 vCPUs (AMD EPYC, Intel Xeon).", "RPBE single point on a slab in our DFT code, with a search for lower electronic states, 2 runs (54 to 61 atoms): 16 to 125 s each on 16 vCPUs (AMD EPYC, Intel Xeon).", "searches for saddles and their ends with a learned potential, and not DFT (61 atoms): 16 s on one shared H100.", "rev-vdW-DF2 force constants of an adsorbate by finite differences in our DFT code, 2 runs (61 atoms): 256 to 428 s each on 16 vCPUs (Intel Xeon)."]}